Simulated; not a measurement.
{"formula": "PdPtAl2", "space_group": "P2_1", "property": "Bader charges", "method": {"name": "r²SCAN, with Bader's analysis of the density", "program": "our DFT code", "known_error": "In our tests on over 100 crystals, our DFT code's and VASP's mean charges of an element differed by 0.01 e in the median, and by about 0.3 e at most, in perchlorates, where our DFT code's match a calculation with all the electrons."}, "notes": ["Sites are numbered by element in the order of the structure's list, and are given only where an element's atoms differ by 0.05 e or more.", "A Bader charge is not an oxidation state: in a salt it's usually smaller, and in an alloy it also counts how the atoms share the space.", "Our own script averages the atoms' charges, and gives any maximum of the density on a bond between two like atoms of a non-metal or metalloid to those atoms.", "Electrons between the atoms, as in an electride, count as an atom's unless the density has a maximum there.", "The values leave out spin–orbit coupling."], "values": {"mean_charges_e": {"Pd": -1.59, "Pt": -2.48, "Al": 2.03}, "charges_of_unlike_sites_e": {"Al1": 2.01, "Al2": 2.06}, "mean_basin_volumes_Å3": {"Pd": 21.0, "Pt": 25.5, "Al": 5.7}}, "structure": {"cell": {"a": 4.871, "b": 4.868, "c": 4.87, "beta": 90.5}, "sites": [["Pd", "2a", 0.0977, 0, 0.1489], ["Pt", "2a", 0.3972, 0.1992, 0.6521], ["Al", "2a", 0.096, 0.5073, 0.3444], ["Al", "2a", 0.407, 0.6951, 0.8447]], "relaxed_in": "r²SCAN", "starting_structure": "a calculated one from the Open Quantum Materials Database"}, "ground_state": {"method": "r²SCAN", "program": "our DFT code", "energy_above_hull_meV_per_atom": 0, "magnetic_order": "none"}, "run_times": {"this_property": ["Our DFT code, r²SCAN single point with Bader charges (8 atoms, 700 k-points): 21 s on 16 vCPUs (AMD EPYC)."]}}